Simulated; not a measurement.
{"formula": "YAlC", "space_group": "Cmcm", "property": "relaxed structure and formation energy", "method": {"name": "r²SCAN+rVV10", "program": "dft", "known_error": "On layered crystals in our tests, it missed measured formation enthalpies by 0.08 eV per atom and volumes by 1.9% on average. Its competing phases and elements may have used any of our builds. Put on one zero, their energies agreed within 0.13 meV per atom in nine of ten, but about one magnetic run in fifty ended in another state."}, "notes": ["A learned potential took the relaxation's first steps, and DFT finished it. No distortion of lower symmetry was looked for, except any that an order of spins or orbitals brings, so the crystal may be unstable against one.", "The hull is built from a list of measured and predicted phases of these elements, in the same method. Most of those were relaxed by a learned potential and then loosely by DFT, which in a few left the potential's cell as it was.", "In our tests the cohesive energies of 22 transition metals missed by 0.4 eV per atom on average, and a compound carries its elements' errors in proportion.", "The states at the Fermi level are averaged over about 0.1 eV.", "Our list of phases has no other structure of this formula, so none was compared."], "structure": {"cell": {"a": 3.401, "b": 11.404, "c": 5.036}, "sites": [["Y", "4c", 0, 0.1723, 0.25], ["Al", "4c", 0, 0.4293, 0.25], ["C", "4c", 0, 0.8277, 0.25]], "relaxed_in": "r²SCAN+rVV10", "before_relaxation": {"source": "a calculated one from the Materials Cloud three-dimensional crystals database, as copied in the data set Massive Atomic Diversity", "space_group": "Cmcm", "cell": {"a": 3.388, "b": 11.304, "c": 4.997}, "sites": [["Y", "4c", 0, 0.1721, 0.25], ["Al", "4c", 0, 0.4294, 0.25], ["C", "4c", 0, 0.8262, 0.25]]}}, "values": {"formation_energy_eV_per_atom": -0.527, "energy_above_hull_meV_per_atom": 4, "cohesive_energy_eV_per_atom": 5.79, "band_gap_eV": 0.0, "states_at_fermi_level_per_eV_per_atom": 0.12, "unenhanced_sommerfeld_coefficient_mJ_per_K2_per_mol_of_atoms": 0.29, "density_g_per_cm3": 4.35, "volume_Å3_per_atom": 16.27, "magnetic_order": "none", "dimensions_of_bonding": 2, "is_polar": false, "nearest_neighbours_Å": {"Al–C": 2.06, "Y–C": 2.46}, "neighbours": {"Y": "4 C (2 at 2.46 and 2 at 2.52 Å), 7 Al (1 at 2.93 and 6 at 3.25 Å) and 6 Y (2 at 3.40 and 4 at 3.52 Å)", "Al": "2 C at 2.06 Å (111° apart) and 1 Y at 2.93 Å", "C": "2 Al at 2.06 Å (111° apart) and 4 Y (2 at 2.46 and 2 at 2.52 Å) [CAl₂Y₄ octahedron, angles 80 to 111°]"}, "shortest_distances_of_other_pairs_Å": {"Al–Al": 2.99}, "lowest_mixture_of_other_formulas": [{"formula": "Y2Al2C3", "space_group": "R-3m", "share_of_atoms": 0.518, "formation_energy_eV_per_atom": -0.506, "structure_is_from": "our own calculations"}, {"formula": "Y3AlC3", "space_group": "Pmma", "share_of_atoms": 0.259, "formation_energy_eV_per_atom": -0.532, "structure_is_from": "the Materials Project"}, {"formula": "YAl2", "space_group": "Fd-3m", "share_of_atoms": 0.222, "formation_energy_eV_per_atom": -0.588, "structure_is_from": "the Materials Project"}], "energy_above_that_mixture_meV_per_atom": 4}, "notes_on_the_results": {"notes": ["Through its 4 C, Y shares edges with 4 Y, and corners with 4 Y (Y–C–Y 88 to 180°). That count leaves out Al.", "The strongest bonds, judged by their lengths, form layers, and the shortest contact between those is Al–Al at 2.99 Å.", "The formation energy is relative to hcp Y (ferromagnetic in r²SCAN+rVV10, unlike the real metal; the moments lower that metal by about 40 meV per Y atom), fcc Al and graphite.", "The relaxed crystal is itself among the listed phases, one from OQMD.", "No lower state came from starting with parallel spins.", "Its electrons could fill whole bands, but these overlap the next by at least 1.08 eV."]}, "run_times": {"relaxation_and_ground_state": ["r²SCAN+rVV10 single point, 5 runs (6 atoms): from 7 s (320 k-points, light settings) to 12 s (900 k-points) on 4 vCPUs (AMD EPYC), summing to 50 s.", "r²SCAN+rVV10 relaxation (6 atoms, 384 k-points, 6 steps): 10 s on 16 vCPUs (AMD EPYC).", "r²SCAN+rVV10 single point with band energies (6 atoms, 480 k-points, bands at 374 k-points): 7 s on 16 vCPUs (AMD EPYC).", "Together these used 7.9 vCPU-minutes."]}}